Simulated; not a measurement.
{"formula": "MnRhAsO", "space_group": "P4/nmm", "property": "magnetic moments under pressure", "method": {"name": "r²SCAN+rVV10, from cells of slightly less and more volume with the shape and atoms relaxed, at 0 K", "program": "dft", "known_error": "In our tests of r²SCAN on three strongly magnetic metals, the net moment's fall with pressure was within 12% of the measured one in two of them, but three times too small in YFe₂, and in 29 crystals whose d ln m/d ln V was 1 or more, another meta-GGA found no magnetic order in half, and typically differed by a factor of two in the rest."}, "notes": ["The remaining notes are on the crystal's structure and ground state.", "r²SCAN+rVV10 can give a metal moments that are too large, or that the real one lacks, and can choose the wrong order."], "caution": "The crystal's structure or ground state is in some doubt; see the notes after the results.", "values": {"log_moment_slope_with_log_volume": 0.25, "hydrostatic_bulk_modulus_GPa": 76.4}, "structure": {"origin_choice": 2, "cell": {"a": 3.946, "c": 8.81}, "sites": [["Mn", "2c", 0.25, 0.25, 0.5467], ["Rh", "2a", 0.75, 0.25, 0], ["As", "2c", 0.25, 0.25, 0.844], ["O", "2b", 0.75, 0.25, 0.5]], "relaxed_in": "r²SCAN+rVV10", "starting_structure": "a calculated one from the Open Quantum Materials Database"}, "ground_state": {"method": "r²SCAN+rVV10", "program": "dft", "energy_above_hull_meV_per_atom": 125, "magnetic_order": "antiferromagnetic"}, "notes_on_the_results": {"notes": ["With 2% less and more volume (steps of 0.02 in ln V), and the shape and atoms relaxed, in the same magnetic order, the pressure changes by +1.59 and −1.47 GPa, which is a bulk modulus of 76.4 GPa. Each 1% of volume changes a by 0.11% and c by 0.78%.", "The integral of the spin density's size, which is 1.13 μB per atom, changes by −0.51% when squeezed and by +0.50% when stretched, so d ln m/d ln V is 0.25.", "The remaining notes are on the crystal's structure and ground state.", "The crystal's relaxation moved far from the starting structure.", "The crystal's strongest bonds, judged by their lengths, formed layers before its relaxation, and now form a three-dimensional network."]}, "run_times": {"this_property": ["r²SCAN+rVV10 relaxation in a fixed cell, 7 runs (8 atoms, 648 k-points, spin-polarised): from 25 s (3 steps) to 99 s (4 steps) on 16 vCPUs (Intel Xeon), summing to 5.4 min."]}}